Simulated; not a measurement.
{"formula": "C16H6S6", "space_group": "C2/c", "property": "refractive index and optical absorption", "method": {"name": "r²SCAN+rVV10 by independent particles, moved to HSE06's gap, without excitons, local fields, phonons or spin–orbit coupling", "program": "dft", "known_error": "In our tests on three crystals of molecules or rare-gas atoms the refractive index was 6 to 9% too high, partly because their relaxed cells are denser than the measured ones."}, "notes": ["Local fields, which are strong in a molecule or a molecular ion, would lower the index most along its bonds, and can halve the birefringence.", "The onsets rest on HSE06's gap, which is too narrow in such crystals, and leave out excitons, which lower a real edge and so take back much of that error, or reverse it. In our two tests, that gap lay 0.3 and 0.4 eV above the measured edge of absorption.", "Coordinates of k are in the reciprocal axes of the conventional cell."], "caution": "The crystal's structure or ground state is in some doubt; see the notes after the results.", "structure": {"cell": {"a": 33.444, "b": 3.841, "c": 11.04, "beta": 101.06}, "sites": [["C", "8f", 0.0354, 0.159, 0.4045], ["C", "8f", 0.0514, 0.3023, 0.5168], ["C", "8f", 0.0943, 0.3154, 0.5358], ["C", "8f", 0.1105, 0.1822, 0.4376], ["C", "8f", 0.1534, 0.2012, 0.4604], ["C", "8f", 0.1693, 0.3476, 0.5756], ["C", "8f", 0.212, 0.377, 0.6012], ["C", "8f", 0.229, 0.2531, 0.5052], ["H", "8f", 0.0036, 0.1131, 0.3661], ["H", "8f", 0.0332, 0.3953, 0.5812], ["H", "8f", 0.2296, 0.4899, 0.6846], ["S", "8f", 0.072, 0.04, 0.3216], ["S", "8f", 0.1316, 0.4602, 0.6565], ["S", "8f", 0.192, 0.0944, 0.3839]], "relaxed_in": "r²SCAN+rVV10", "starting_structure": "a measured one from the Crystallography Open Database"}, "values": {"refractive_index_at_long_wavelengths": 2.3, "electronic_permittivity": 5.28, "refractive_index_at_589_nm": 2.84, "refractive_index_at_589_nm_by_polarisation": {"along b": 1.84, "nearly perpendicular to the ab plane": 2.33, "at 4° from a": 3.92}, "birefringence_at_long_wavelengths": 1.013, "birefringence_at_589_nm": 2.086, "abbe_number": null, "onset_of_direct_absorption_at_1_per_μm_eV": 2.31, "onset_above_band_gap_eV": 0.25, "onset_of_direct_absorption_at_10_per_μm_eV": 2.35, "direct_absorption_at_589_nm_per_μm": 0, "efficiency_of_an_ideal_solar_cell_0.5_μm_thick_by_direct_absorption_percent": 13.1}, "ground_state": {"method": "r²SCAN+rVV10", "program": "dft", "energy_above_hull_meV_per_atom": 229, "magnetic_order": "none"}, "notes_on_the_results": {"notes": ["Every transition is moved up by 0.49 eV, which makes the least direct gap 2.31 eV, as in HSE06. The band gap in HSE06 is 2.06 eV, and without phonons nothing is absorbed between the two.", "The transition across r²SCAN+rVV10's least direct gap, at the zone-boundary point k = (1, 0, 0), is allowed: its Kane energy 2|p|²/m is 1.54 eV, as a mean over polarisations. That is summed over the 2 transitions within about 0.03 eV of the lowest. Another strong transition lies only 0.13 eV higher, and isn't counted.", "Some polarisation reaches 1 per μm at 2.31 eV, and at 3.40 eV all of them do, a spread of 1.09 eV. The first polarisation lies perpendicular to the bc plane and the last along b, 90° apart. In between, the strongest absorption falls back to 0.25 per μm, at 3.25 eV.", "Up to 9 eV, the mean ε₂, smoothed by 0.1 eV, has 7 peaks, of which the lowest in energy and the most prominent are 8.3 at 2.8 eV, 2.4 at 3.5 eV, 2.8 at 4.4 eV and 3.8 at 7.1 eV.", "The mean index rises by 0.2366 from 656 to 486 nm, for an Abbe number of 7.8, which doesn't count, since the crystal absorbs at or near those wavelengths.", "Sunlight (AM1.5G) offers 13.3 mA/cm² above the band gap of 2.06 eV, of which a film 500 nm thick on a mirror, with no reflection at its front, absorbs 8.2 by direct transitions. With only the radiative loss of a perfect absorber with that gap, a film's efficiency would be 13.1%.", "The remaining notes are on the crystal's structure and ground state.", "In our tests on crystals of molecules, so narrow a gap in r²SCAN+rVV10 was typically 25 to 40% narrower than HSE06's, which may itself be too narrow."]}, "run_times": {"this_property": ["HSE06 single point with band energies (56 atoms, 20 k-points, bands at 3 k-points): 73 s on 32 vCPUs (Intel Xeon).", "r²SCAN+rVV10 single point with independent-particle optics (56 atoms, 40 k-points, 20-point k-mesh for the optics, 261 bands, k·p interpolation between the k-points): 72 s on 16 vCPUs (Intel Xeon).", "r²SCAN+rVV10 single point with independent-particle optics (56 atoms, 40 k-points, 1 k-point for the optics, 77 empty bands): 52 s on 16 vCPUs (Intel Xeon).", "Together these used 72 vCPU-minutes."]}}